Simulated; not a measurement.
{"series": "Capture at the (0/-1) level of F_i in germanium, alone and with a neighbouring defect", "what_changes": "the neighbour", "about": "These values are gathered from the members' own records, and the series may have further members that aren't given here. A pair of members is compared in the methods that have both. The methods disagree on it if two put it in opposite orders, each by more than any stated margin, and it's otherwise too close to tell if one is within that margin. Signs are counted likewise. A percentage is null where the mean size is within the margin. Agreement between methods doesn't show that they're right.", "quantities": [{"quantity": "the level above the valence band, in eV", "methods_and_checks": ["DFT, in supercells of 120 to 224 sites, with the screened hybrid HSE06, r²SCAN with 1/ε∞ of exact exchange (DD-r²SCAN), the middle-range hybrid HISS and plain r²SCAN. Each has its own band edges and its own curves, along the line between the two charges' minima. A small v is a vacancy. HSE06's levels passed their lab check, missing 55 measured ones, mostly in Si, Ge and GaN, by 0.13 eV on average (10% of the gap), while HISS's and r²SCAN's failed it. HSE06's differences within a host missed by 0.14 eV, nearly their own mean size, its only three in oxides were about 0.4 eV too shallow, and no gate oxide or silicon nitride was checked."], "members": [{"member": "v_Ge–F_i", "note": "Its own record has further notes.", "DD-r²SCAN": 0.25, "HISS": 0.44}, {"member": "S_Ge–F_i", "note": "0 is never the stable charge. Its own record has further notes. In S_Ge–F_i(-1), S has left its site. Its 0 is a form that was reached from a neighbouring charge, 0.28 eV (35% of the gap) under the search's, and other members may have such a form uncounted."}]}, {"quantity": "the mean of the two charges' relaxation energies, in eV", "methods_and_checks": ["DFT, in supercells of 120 to 224 sites, with the screened hybrid HSE06, r²SCAN with 1/ε∞ of exact exchange (DD-r²SCAN), the middle-range hybrid HISS and plain r²SCAN. Each has its own band edges and its own curves, along the line between the two charges' minima. A small v is a vacancy. These missed their lab check: 20 in HSE06, mostly in GaN, were too large by 0.17 eV on average (53% of their mean), as an offset and not a factor, though changes within a host were good to 28%."], "members": [{"member": "v_Ge–F_i", "note": "Its own record has further notes."}, {"member": "S_Ge–F_i", "note": "0 is never the stable charge. Its own record has further notes. In S_Ge–F_i(-1), S has left its site. Its 0 is a form that was reached from a neighbouring charge, 0.28 eV (35% of the gap) under the search's, and other members may have such a form uncounted. HSE06's, DD-r²SCAN's and HISS's rest on an extended curve."}]}, {"quantity": "the classical barrier to capturing an electron, in eV, where the level is in the gap and the curves give one under 2.5", "methods_and_checks": ["DFT, in supercells of 120 to 224 sites, with the screened hybrid HSE06, r²SCAN with 1/ε∞ of exact exchange (DD-r²SCAN), the middle-range hybrid HISS and plain r²SCAN. Each has its own band edges and its own curves, along the line between the two charges' minima. A small v is a vacancy. These missed their lab check: half of 16 in HSE06 were 0.12 to 2.3 eV where the measured activation energy is under 0.09, so a high one doesn't show that the real capture is slow."], "members": [{"member": "v_Ge–F_i", "note": "Its own record has further notes. HSE06's, DD-r²SCAN's and r²SCAN's rest on an extended curve."}, {"member": "S_Ge–F_i", "note": "0 is never the stable charge. Its own record has further notes. In S_Ge–F_i(-1), S has left its site. Its 0 is a form that was reached from a neighbouring charge, 0.28 eV (35% of the gap) under the search's, and other members may have such a form uncounted."}]}, {"quantity": "the classical barrier to capturing a hole, in eV, where the level is in the gap and the curves give one under 2.5", "methods_and_checks": ["DFT, in supercells of 120 to 224 sites, with the screened hybrid HSE06, r²SCAN with 1/ε∞ of exact exchange (DD-r²SCAN), the middle-range hybrid HISS and plain r²SCAN. Each has its own band edges and its own curves, along the line between the two charges' minima. A small v is a vacancy. These missed their lab check: half of 16 in HSE06 were 0.12 to 2.3 eV where the measured activation energy is under 0.09, so a high one doesn't show that the real capture is slow."], "members": [{"member": "v_Ge–F_i", "note": "Its own record has further notes. HSE06's, DD-r²SCAN's and HISS's rest on an extended curve."}, {"member": "S_Ge–F_i", "note": "0 is never the stable charge. Its own record has further notes. In S_Ge–F_i(-1), S has left its site. Its 0 is a form that was reached from a neighbouring charge, 0.28 eV (35% of the gap) under the search's, and other members may have such a form uncounted. HSE06's, DD-r²SCAN's and HISS's rest on an extended curve."}]}]}